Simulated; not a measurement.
{"reaction": "Zr(NMe2)4(PH3) → Zr(NMe2)4 + PH3", "what": "Loss of PH3 from tetrakis(dimethylamido)(phosphine)zirconium as a neutral molecule, in the gas", "ligands": {"NMe2": "dimethylamido", "PH3": "phosphine"}, "about": "Each species is calculated as one uncharged molecule in vacuum, in its lowest form found, whatever its form in a real solid, liquid or vapour. Molecules are chosen to fill series, and some have never been made.", "series": ["Loss of PH3 from M(NMe2)4(PH3) as a neutral molecule, in the gas", "Loss of L from Zr(NMe2)4L as a neutral molecule, in the gas", "Loss of PH3 from Zr(PH3)Z4 as a neutral molecule, in the gas"], "method": {"program": "The DFT code, in Gaussian basis sets, with all electrons and scalar relativity (X2C).", "structures": "Shapes, conformers and spins were searched with the learned potential OrbMol-v2. The lowest few of each spin were then relaxed in PBE0-D3(BJ), which also gave the harmonic vibrations. That used x2c-TZVPPall on C and H, and the energies' basis on other atoms.", "energies": "Single points on those structures, each with a search for lower electronic states, in x2c-TZVPPall (quadruple zeta from K on) with added diffuse functions, and with no counterpoise correction. Open shells are unrestricted, and so is a singlet where that lowers it. Each species has the spin that is lowest in ωB97M-V, which is the main method. ωB97M(2) is a double hybrid.", "CCSD(T)": "On restricted Hartree–Fock orbitals, in x2c-TZVPPall, plus MP2's change on going to x2c-QZVPPall with added diffuse functions. Hf to Hg instead have cc-pwCVTZ-PP and cc-pwCVQZ-PP, with core potentials. The valence is correlated, with any shells just under it, and the rest is frozen. It isn't extrapolated to a complete basis.", "thermal_terms": "An ideal gas at 1 bar, of rigid rotors with PBE0-D3(BJ)'s unscaled harmonic vibrations. The entropy of modes under about 100 cm⁻¹ is damped by Grimme's formula. Only one conformer counts, so entropies and free energies of floppy molecules are rough. All the methods share these terms, and the spin–orbit shift.", "charges_and_bond_orders": "Intrinsic charges and spin populations come from the DFT code's own form of intrinsic atomic orbitals, and bond orders are Wiberg–Mayer indices in similar orbitals.", "spin_orbit_coupling": "Its shift is that of self-consistent two-component PBE0, in a triple-zeta basis with spin–orbit core potentials on heavy atoms. A light degenerate radical has its first-order lowering instead, and a free F, Cl or Br atom has its hydride's shift plus that lowering (an atom's from the DFT code's built-in PBE atom)."}, "check_against_measurements": "This reaction counts as unchecked, as the check had too few cases like it. On 25 measured binding enthalpies of neutral ligands (mostly CO on transition metals, and amines and ethers on group 13), ωB97M-V is off by a mean of 13 kJ/mol (12%), and misses the marks that were set beforehand.", "check_of_the_search": "Of 139 random reactions that were searched again, with 2.5 times the effort and other random starts, 0 of 263 species and 2 of 32 saddles came out over 4 kJ/mol lower. The largest fall in a barrier was 41 kJ/mol (13%). The reaction enthalpies moved by a mean of 0.1 kJ/mol (0.04%). That leaves out 1 whose repeat hadn't ended.", "products_less_reactants": {"enthalpy_at_298_K_kJ_per_mol": {"ωB97M-V": 16.7, "PBE0-D3(BJ)": 21.4, "r²SCAN-D4": 16.1, "ωB97M(2)": 17.3, "CCSD(T)": 17.4}, "agreement": "The 5 values agree on its sign. They span 5 kJ/mol, or 32% of ωB97M-V's.", "its_parts_kJ_per_mol": {"ωB97M-V electronic energy": 22.2, "spin–orbit shift": 0.0, "PBE0-D3(BJ) zero-point energy": -6.4, "heating to 298 K": 0.9}, "PBE0-D3(BJ)_entropy_at_298_K_J_per_mol_K": 147, "ωB97M-V_Gibbs_energy_at_1_bar_kJ_per_mol": {"298 K": -27, "500 K": -58, "700 K": -87}, "D3(BJ)_dispersion's_part_of_PBE0's_value_kJ_per_mol": 23.1}, "the_broken_bond_in_PBE0-D3(BJ)": {"ligand": "PH3", "distances_Å": {"Zr–P": 3.021}, "bond_order": 0.21, "relaxed_force_constant_N_per_m": 20, "ligand's_intrinsic_charge_e": 0.08, "ligand's_Bader_charge_e": 0.01, "electronic_energy_to_part_the_unrelaxed_fragments_kJ_per_mol": 43, "their_relaxation_afterwards_kJ_per_mol": {"the rest": -16, "the ligand": -1}}, "ceilings_on_the_rate": {"method": "A rough ceiling, as no path was searched: the equilibrium constant, times the rate at which the two products would rejoin if every collision of hard spheres 5 Å across did so, and at most kT/h. A barrier to rejoining, a change of spin or the need to line up makes the real rate lower, perhaps by powers of ten. It's the forward rate alone, in the high-pressure limit, so a small molecule at a reactor's pressure can be far slower, and a surface far faster. The rates aren't checked against measurements, and an error of 10 kJ/mol changes one 8-fold at 300 °C. The methods share their entropies, whose error can be tenfold too, and isn't in the spread.", "200 °C": "In every method it's at the cap that kT/h sets, 10^13.0 per s, so the energies don't limit it.", "300 °C": "In every method it's at the cap that kT/h sets, 10^13.1 per s, so the energies don't limit it.", "400 °C": "In every method it's at the cap that kT/h sets, 10^13.1 per s, so the energies don't limit it."}, "species": [{"species": "Zr(NMe2)4(PH3)", "name": "tetrakis(dimethylamido)(phosphine)zirconium", "formula": "C8H27N4PZr", "spin": "singlet", "starts_relaxed": {"by the learned potential": 48, "by DFT, until clearly higher": 4}, "in_PBE0-D3(BJ)": {"bonds_to_the_centre": [{"ligand": "NMe2", "count": 4, "distances_Å": {"Zr–N": 2.059}, "bond_order": 0.89, "relaxed_force_constant_N_per_m": 259, "ligand's_intrinsic_charge_e": -0.35}, {"ligand": "PH3", "count": 1, "distances_Å": {"Zr–P": 3.021}, "bond_order": 0.21, "relaxed_force_constant_N_per_m": 20, "ligand's_intrinsic_charge_e": 0.08}], "angles_degrees": {"N–Zr–N": [97, 102, 115, 121], "N–Zr–P": [70, 84, 167]}, "centre's_charge_e": {"intrinsic": 1.33, "Bader": 2.4}, "dipole_moment_D": 1.7, "highest_filled_level_eV": -5.39, "orbital_gap_eV": 4.98, "zero_point_energy_kJ_per_mol": 920.3, "entropy_at_298_K_J_per_mol_K": 687, "strongest_harmonic_infrared_bands_[cm⁻¹,km/mol]": [[985, 560], [1281, 195], [2952, 833], [2957, 245], [2986, 351]], "atoms_Å": "Zr 0.000 0.000 0.000; C 3.113 -0.206 0.708; N 1.763 -0.680 0.817; C 1.661 -1.845 1.658; H 3.785 -0.968 0.280; H 3.156 0.676 0.067; H 3.534 0.069 1.688; H 2.256 -2.688 1.273; H 2.005 -1.645 2.685; H 0.623 -2.189 1.728; C -0.466 1.081 2.834; N -1.103 0.503 1.676; C -2.514 0.326 1.883; H -0.618 0.467 3.734; H -0.859 2.085 3.060; H 0.612 1.171 2.680; H -2.724 -0.317 2.751; H -3.029 1.284 2.061; H -2.985 -0.139 1.014; C -1.907 -2.072 -1.432; N -0.576 -1.584 -1.200; C 0.406 -2.367 -1.907; H -2.190 -2.015 -2.496; H -2.018 -3.123 -1.128; H -2.645 -1.493 -0.870; H 0.364 -3.430 -1.624; H 1.417 -2.012 -1.689; H 0.262 -2.320 -2.998; C 0.990 2.910 -0.439; N 0.796 1.611 -1.024; C 1.333 1.523 -2.356; H 0.503 3.705 -1.026; H 0.574 2.949 0.571; H 2.056 3.174 -0.369; H 0.863 2.247 -3.039; H 1.171 0.526 -2.775; H 2.415 1.721 -2.376; P -2.176 1.488 -1.475; H -1.762 1.641 -2.817; H -2.062 2.854 -1.132; H -3.567 1.546 -1.765"}}, {"species": "Zr(NMe2)4", "name": "tetrakis(dimethylamido)zirconium (TDMAZ)", "formula": "C8H24N4Zr", "spin": "singlet", "starts_relaxed": {"by the learned potential": 32, "by DFT, until clearly higher": 2}, "in_PBE0-D3(BJ)": {"bonds_to_the_centre": [{"ligand": "NMe2", "count": 4, "distances_Å": {"Zr–N": 2.047}, "bond_order": 0.94, "relaxed_force_constant_N_per_m": 269, "ligand's_intrinsic_charge_e": -0.34}], "angles_degrees": {"N–Zr–N": [108, 109, 110, 111]}, "centre's_charge_e": {"intrinsic": 1.39, "Bader": 2.39}, "dipole_moment_D": 0.2, "highest_filled_level_eV": -5.68, "orbital_gap_eV": 5.37, "zero_point_energy_kJ_per_mol": 851.0, "entropy_at_298_K_J_per_mol_K": 625, "strongest_harmonic_infrared_bands_[cm⁻¹,km/mol]": [[541, 218], [984, 569], [1287, 212], [2960, 1021], [2992, 412]], "atoms_Å": "Zr 0.000 0.000 0.000; C -2.975 0.766 -0.880; N -1.595 0.504 -1.180; C -1.305 0.581 -2.590; H -3.282 1.771 -1.206; H -3.647 0.049 -1.376; H -3.153 0.695 0.195; H -1.902 -0.133 -3.176; H -0.250 0.349 -2.787; H -1.496 1.584 -3.000; C 2.268 -2.052 -0.642; N 0.865 -1.734 -0.676; C 0.091 -2.760 -1.329; H 2.686 -2.181 -1.652; H 2.837 -1.256 -0.154; H 2.462 -2.985 -0.092; H -0.968 -2.485 -1.364; H 0.164 -3.724 -0.803; H 0.422 -2.931 -2.364; C 2.409 1.508 1.038; N 1.392 1.513 0.017; C 1.496 2.656 -0.850; H 2.286 0.649 1.708; H 2.371 2.412 1.664; H 3.422 1.449 0.613; H 0.708 2.642 -1.607; H 1.401 3.602 -0.295; H 2.463 2.687 -1.374; C -1.067 0.834 2.648; N -0.641 -0.333 1.916; C -0.687 -1.531 2.709; H -0.995 1.735 2.028; H -2.113 0.753 2.982; H -0.451 1.009 3.543; H -0.350 -2.388 2.124; H -0.043 -1.458 3.599; H -1.704 -1.745 3.067"}}, {"species": "PH3", "name": "phosphine", "formula": "H3P", "smiles": "P", "spin": "singlet"}], "run_times": ["search over shapes, conformers and spins, with the learned potential OrbMol-v2, 3 runs (4 to 41 atoms): 8 to 877 s each on 4 vCPUs (AMD EPYC).", "PBE0-D3(BJ) relaxations and vibrations, in the DFT code, 2 runs (37 to 41 atoms): 526 to 1,126 s each on 16 vCPUs (AMD EPYC).", "single points in four functionals, with PBE0's charges and bond orders, in the DFT code, 2 runs (37 to 41 atoms): 180 to 389 s each on 16 vCPUs (AMD EPYC, Intel Xeon).", "PBE0-D3(BJ) relaxations and vibrations, in the DFT code (4 atoms): 8 s on 4 vCPUs (AMD EPYC).", "single points in four functionals, with PBE0's charges and bond orders, in the DFT code (4 atoms): 8 s on 4 vCPUs (AMD EPYC).", "PBE0 single points without and with spin–orbit coupling, in the DFT code, 2 runs (37 to 41 atoms): 14 to 48 s each on 16 vCPUs (AMD EPYC).", "CCSD(T) in a triple-zeta basis, and MP2 in a quadruple-zeta one, in the DFT code, 2 runs (37 to 41 atoms): 71 to 133 s each on one H200.", "PBE0 single points without and with spin–orbit coupling, in the DFT code (4 atoms): 3 s on 4 vCPUs (AMD EPYC).", "CCSD(T) in a triple-zeta basis, and MP2 in a quadruple-zeta one, in the DFT code (4 atoms): 4 s on 4 vCPUs (AMD EPYC).", "PBE0-D3(BJ) single points of the two unrelaxed fragments, in the DFT code (37 atoms): 48 s on 16 vCPUs (AMD EPYC)."]}